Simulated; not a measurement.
{"formula": "Zr2IrGe2", "space_group": "P4/mbm", "property": "relaxed structure and formation energy", "method": {"name": "r²SCAN", "program": "dft", "known_error": "On alloys and other crystals with few anions or none in our tests, it missed measured formation enthalpies by 0.05 eV per atom and volumes by 1.5% on average. Its competing phases and elements may have used any of our builds. Put on one zero, their energies agreed within 0.13 meV per atom in nine of ten, but about one magnetic run in fifty ended in another state."}, "notes": ["A learned potential took the relaxation's first steps, and DFT finished it. No distortion of lower symmetry was looked for, except any that an order of spins or orbitals brings, so the crystal may be unstable against one.", "The values with spin–orbit coupling rest on a further run, with no atom moved. All the others leave it out.", "The hull is built from a list of measured and predicted phases of these elements, in the same method. Most of those were relaxed by a learned potential and then loosely by DFT, which in a few left the potential's cell as it was.", "In our tests the cohesive energies of 22 transition metals missed by 0.4 eV per atom on average, and a compound carries its elements' errors in proportion.", "The states at the Fermi level are averaged over about 0.1 eV.", "The formation energy is relative to ω-Zr (lower in r²SCAN than its usual form), fcc Ir and diamond Ge.", "Our list of phases has no other structure of this formula, so none was compared."], "structure": {"cell": {"a": 6.4, "c": 4.277}, "sites": [["Zr", "4g", 0.169, 0.669, 0], ["Ir", "2b", 0, 0, 0.5], ["Ge", "4h", 0.3625, 0.8625, 0.5]], "relaxed_in": "r²SCAN", "before_relaxation": {"source": "a calculated one from the Alexandria database", "space_group": "P4/mbm", "cell": {"a": 6.458, "c": 4.278}, "sites": [["Zr", "4g", 0.1684, 0.6684, 0], ["Ir", "2b", 0, 0, 0.5], ["Ge", "4h", 0.3619, 0.8619, 0.5]]}}, "values": {"formation_energy_eV_per_atom": -0.888, "energy_above_hull_meV_per_atom": 42, "cohesive_energy_eV_per_atom": 6.14, "band_gap_eV": 0.0, "states_at_fermi_level_per_eV_per_atom": 0.6, "unenhanced_sommerfeld_coefficient_mJ_per_K2_per_mol_of_atoms": 1.42, "density_g_per_cm3": 9.86, "volume_Å3_per_atom": 17.52, "magnetic_order": "none", "formation_energy_with_spin_orbit_eV_per_atom": -0.883, "band_gap_with_spin_orbit_eV": 0.0, "states_at_fermi_level_with_spin_orbit_per_eV_per_atom": 0.62, "dimensions_of_bonding": 3, "is_polar": false, "nearest_neighbours_Å": {"Ir–Ge": 2.48, "Zr–Ge": 2.76}, "neighbours": {"Zr": "6 Ge (2 at 2.76 and 4 at 2.91 Å), 5 Zr (1 at 3.06 and 4 at 3.36 Å) and 4 Ir at 3.20 Å", "Ir": "4 Ge at 2.48 Å and 8 Zr at 3.20 Å [cuboctahedron]", "Ge": "2 Ir at 2.48 Å, 1 Ge at 2.49 Å and 6 Zr (2 at 2.76 and 4 at 2.91 Å)"}, "lowest_mixture_of_other_formulas": [{"formula": "ZrIrGe", "space_group": "Pnma", "share_of_atoms": 0.6, "formation_energy_eV_per_atom": -0.968, "structure_is_from": "the Materials Project"}, {"formula": "ZrGe", "space_group": "Pnma", "share_of_atoms": 0.4, "formation_energy_eV_per_atom": -0.875, "structure_is_from": "the Materials Project"}], "energy_above_that_mixture_meV_per_atom": 42}, "notes_on_the_results": {"notes": ["No lower state came from starting with parallel or opposed spins."]}, "run_times": {"relaxation_and_ground_state": ["The learned potential PET-MAD, first guess at the structure, which DFT may not use (10 atoms): 9 s on 4 vCPUs (AMD EPYC).", "r²SCAN single point, 10 runs (10 atoms): from 11 s (200 k-points, light settings) to 56 s (180 k-points, spin-polarised, light settings) on 4 vCPUs (Intel Xeon), summing to 3.9 min.", "r²SCAN single point, 3 runs (20 atoms, spin-polarised, light settings): from 8 s (96 k-points) to 20 s (100 k-points) on 16 vCPUs, summing to 46 s.", "r²SCAN relaxation (10 atoms, 192 k-points, 5 steps): 33 s on 4 vCPUs (Intel Xeon).", "r²SCAN single point with band energies (10 atoms, 250 k-points, bands at 138 k-points): 11 s on 16 vCPUs (Intel Xeon).", "r²SCAN single point with density of states (10 atoms, 175 k-points, 1,400-point k-mesh for the density of states): 5 s on 16 vCPUs (AMD EPYC).", "r²SCAN+SOC single point with density of states (10 atoms, 175 k-points, 1,400-point k-mesh for the density of states): 21 s on 16 vCPUs (AMD EPYC).", "Together these used 41 vCPU-minutes."]}}